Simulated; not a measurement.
{"formula": "Ta6NiRu", "space_group": "Pm-3", "property": "Mössbauer parameters", "of": {"nucleus": "99Ru"}, "method": {"name": "r²SCAN", "program": "dft", "known_error": "In our tests its isomer shifts missed 11 measured ones by 0.06 mm/s on average, of a range of 1.9."}, "notes": ["The parameters are for atoms at rest. Velocities are for the γ ray of 89.4 keV.", "The isomer shift is against Ru metal, from the density at the nucleus by a straight line that is fitted to the measured shifts of 11 sites. Four of those are complex ions, which we calculated in salts of our own choice.", "The values leave out spin–orbit coupling."], "values": {"sites": {"Ru": {"isomer_shift_mm_per_s": 0.14, "quadrupole_coupling_mm_per_s": 0}}}, "structure": {"cell": {"a": 5.102}, "sites": [["Ta", "6f", 0.2505, 0, 0.5], ["Ni", "1a", 0, 0, 0], ["Ru", "1b", 0.5, 0.5, 0.5]], "relaxed_in": "r²SCAN", "starting_structure": "a guess, made by putting other elements into a structure that a learned potential had relaxed, and scaling its cell"}, "ground_state": {"method": "r²SCAN", "program": "dft", "energy_above_hull_meV_per_atom": 72, "magnetic_order": "none"}, "notes_on_the_results": {"notes": ["By Löwdin's projections, Ru's d orbitals hold 7.26 electrons. These counts move charge from anions to cations, so they compare only between sites with like neighbours, and to about 0.03 electron."]}, "run_times": {"this_property": ["r²SCAN single point with electric field gradients (8 atoms, 3,456 k-points): 14 s on 16 vCPUs (AMD EPYC).", "r²SCAN single point with electric field gradients (8 atoms, 1,458 k-points): 25 s on 4 vCPUs (AMD EPYC).", "r²SCAN single point (8 atoms, 686 k-points): 13 s on 4 vCPUs (AMD EPYC).", "Together these used 6.3 vCPU-minutes."]}}